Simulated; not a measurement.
{"material": "amorphous SiO₂/largely crystalline HfO₂ with an oxide layer of 50% Al and 50% Dy", "family": "dipole layers between amorphous silica and largely crystalline hafnia", "design": {"dopant": "Al", "codopant": "Dy", "share": 50}, "added_cations_1e14_per_cm2": {"Al": 3.63, "Dy": 3.63}, "method": "Learned potentials made this structure. NEP89 quenched the two films, and PET-MAD relaxed them, and then, with every mass set to 25 u, melted the middle of the stack at 5000 K, held it at 3200 K for 4.5 ps, cooled it to 1400 K in 9 ps and then to 100 K, and relaxed it. r²SCAN in our DFT code at 500 eV (PAW, Γ point, dipole correction) then relaxed it for up to 12 steps, towards 0.12 eV/Å. Atoms tagged 0 stayed where the potentials put them, and those tagged 2 moved as one body. The undoped stacks' and crystalline oxides' values were calculated beforehand in our DFT code, with the same PAW files. A threshold shift is the vacuum step of a blank, which is the same stack with a layer of HfO₂, less this stack's. The learned potential is poor for open 4f shells, so it melted Y in place of Dy, and only the DFT relaxation tells the two apart. There Dy is trivalent, with its 4f electrons held in the core, so their levels are left out of the gap.", "check_against_measurements": "This method missed its check: for six elements, differences between mean shifts were 0.32 V off, where 0.25 was allowed and predicting no change gives 0.44. That supports a large change's direction, and not its size. The other quantities are unchecked. Measured with Al alone, in other stacks: +40 mV for each 10¹⁴/cm² (Suarez-Segovia et al., IEEE Electron Device Letters), and +0.12 V for 0.56 nm of its oxide (Zheng et al., IEEE Transactions on Electron Devices, 2022). Measured with Dy alone, in other stacks: about −0.25 V from a 1 nm cap, of which an unknown share reached the interface (Van Elshocht et al., Journal of Vacuum Science and Technology B 27, 209, 2009).", "limits": "There is no silicon channel, gate metal or fixed charge, and the layer was put at the interface by hand. The potentials have no explicit long-range electrostatics. PET-MAD's energies favour large dipoles more than r²SCAN's do, so it probably exaggerates differences between layers. The slab's free faces can set its gap. The melt's height is fixed by an assumed volume for each oxide, which the added thickness mostly repeats.", "note": "This is one small glass. Its step scatters from glass to glass by 0.6 to 1.2 V, depending on the layer, so only the mean of many is a prediction. A state's shares are as our DFT code divides it among the atoms, and another division would give other shares.", "caution": "Some of these results are doubtful; see the notes after them.", "zero_of_the_shifts": "The blank only adds HfO₂ to HfO₂, which should shift nothing, yet its vacuum step lies 0.26 ± 0.05 V from that of the stack with no layer, for an unknown cause. So the zero of these shifts is unsure by about that much, and those from the blank were mostly more negative than the measured ones. This layer's mean shift is negative from the blank and positive from the stack with no layer, so the calculation doesn't show which way it moves a threshold.", "threshold_shift_of_all_cells_V": {"mean": -0.203, "standard_error": 0.077, "cells": 127, "mean_from_the_stack_with_no_layer": 0.067}, "r2SCAN": {"vacuum_step_hafnia_less_silica_eV": -1.965, "slab_gap_eV": 4.032, "highest_filled_state_shares": {"O": 0.95, "Si": 0.02, "Hf": 0.0, "Dy": 0.02, "Al": 0.0}, "lowest_empty_state_shares": {"O": 0.4, "Si": 0.0, "Hf": 0.6, "Dy": 0.0, "Al": 0.0}, "threshold_shift_V": 0.347, "largest_force_left_eV_per_angstrom": 0.115, "dopants": {"Al": {"effective_coordination_number": 3.92, "oxygen_bond_angstrom": 1.765, "share_of_its_oxygens_on_Si": 0.36, "share_of_its_oxygens_on_Hf": 0.57}, "Dy": {"effective_coordination_number": 5.56, "oxygen_bond_angstrom": 2.275, "share_of_its_oxygens_on_Si": 0.58, "share_of_its_oxygens_on_Hf": 0.47}}, "Si_O_Si_bridges": 41, "oxygens_on_one_Si": 14, "O_O_bonds": 0}, "structure_from_the_learned_potentials": {"cell_angstrom": [10.5, 10.5, 29.0], "elements": "O O O O O O Si Si O Si Si O Si Si O O O Si O O O O O Si O Si O O O O O O Si O O Si Si Si O Si O O O O Si O O O Si O O Si Si Si O Si O O O Si O Si O O O Si O O O Si O O O Hf O Hf O O Hf O O O O O Hf Hf O O O O O O Hf O Hf O O O O Hf O O O O O O Hf Hf Hf Hf O O Hf O O O Hf Hf O O O Hf O O O Hf Hf Hf O Hf O O O Hf Hf O O Hf O O O O O Hf O O Dy O O Al O Dy O O Dy O O Al Al O Al O O Dy", "tags": "01001011010111000000111110000110010111011001010100001110001000111111111121122112221212221211211211112221111212112222212221212222212112111211211111111111111111111111", "positions_angstrom": [[6.141, 8.973, 7.549], [0.006, 0.672, 16.459], [9.391, 1.949, 9.309], [10.166, 5.298, 6.503], [0.658, 7.792, 10.23], [6.963, 2.756, 8.661], [8.33, 3.208, 9.468], [10.145, 0.484, 12.447], [1.742, 6.793, 5.731], [4.768, 8.691, 10.649], [8.683, 5.002, 7.109], [8.945, 0.531, 11.364], [6.966, 4.11, 12.05], [3.753, 0.333, 15.309], [5.403, 3.307, 6.703], [3.148, 7.397, 7.907], [1.824, 9.548, 8.232], [3.17, 6.574, 6.503], [3.683, 3.306, 8.681], [4.172, 9.455, 9.298], [6.345, 8.991, 11.015], [8.786, 3.115, 18.298], [8.834, 8.338, 11.703], [3.303, 3.259, 10.292], [4.67, 7.105, 10.376], [0.199, 6.823, 6.253], [8.494, 9.266, 6.825], [4.538, 7.1, 5.774], [6.724, 8.22, 5.253], [3.591, 1.823, 10.912], [7.304, 6.755, 15.489], [7.877, 6.436, 6.887], [0.592, 8.653, 8.819], [1.783, 3.631, 10.888], [10.077, 9.801, 9.302], [9.032, 0.433, 9.748], [10.463, 8.209, 11.658], [7.305, 8.588, 12.258], [7.638, 0.006, 9.063], [6.785, 6.093, 14.071], [3.794, 9.513, 16.255], [3.407, 5.007, 6.754], [8.854, 4.558, 8.682], [0.326, 7.161, 12.82], [5.357, 8.448, 6.192], [5.823, 3.254, 12.765], [4.016, 9.436, 6.534], [5.134, 0.31, 14.416], [8.147, 7.855, 6.043], [7.968, 3.675, 6.423], [6.979, 1.038, 6.716], [7.304, 10.127, 7.536], [1.336, 3.331, 12.42], [5.159, 5.602, 10.198], [7.234, 9.661, 13.466], [4.506, 4.257, 7.67], [0.11, 7.644, 7.655], [5.345, 5.358, 8.583], [6.706, 7.263, 12.966], [3.329, 9.028, 7.982], [9.567, 7.525, 5.275], [6.842, 2.643, 7.051], [8.065, 3.362, 11.071], [9.72, 0.037, 13.882], [3.852, 9.123, 11.872], [6.622, 10.259, 14.833], [4.095, 4.575, 10.838], [2.452, 0.354, 14.351], [6.511, 5.307, 11.022], [0.429, 5.94, 13.871], [0.638, 9.724, 11.937], [0.652, 1.786, 12.314], [10.468, 3.617, 23.745], [3.575, 9.341, 18.319], [8.852, 5.806, 17.82], [10.467, 10.308, 22.219], [5.217, 9.189, 21.932], [7.01, 5.594, 19.928], [5.132, 6.616, 19.597], [5.216, 6.467, 21.733], [5.218, 3.938, 21.923], [6.965, 3.618, 23.742], [3.457, 2.571, 19.816], [8.717, 9.193, 21.926], [5.26, 1.588, 19.67], [6.967, 5.056, 22.213], [10.469, 6.424, 23.684], [10.465, 1.174, 23.696], [6.961, 2.715, 19.849], [1.716, 9.188, 21.928], [10.5, 5.359, 20.082], [3.549, 5.282, 19.957], [1.716, 7.715, 23.316], [3.468, 0.049, 20.098], [3.55, 3.946, 18.252], [8.718, 3.943, 21.93], [6.477, 9.181, 16.086], [3.685, 1.84, 15.94], [0.09, 2.559, 19.921], [6.881, 9.696, 18.116], [5.224, 1.217, 21.735], [8.717, 6.47, 21.73], [3.464, 8.864, 23.747], [6.909, 0.145, 20.073], [3.026, 7.299, 17.216], [1.775, 10.26, 18.182], [7.013, 4.136, 18.107], [1.717, 2.469, 23.321], [8.889, 6.758, 19.608], [5.216, 7.717, 23.319], [7.536, 4.062, 16.195], [8.571, 0.296, 18.093], [10.469, 5.054, 22.213], [3.467, 6.421, 23.688], [1.721, 6.465, 21.73], [10.465, 8.865, 23.743], [3.467, 10.302, 22.218], [10.298, 9.691, 17.902], [6.966, 6.424, 23.687], [6.967, 8.866, 23.745], [8.718, 1.222, 21.735], [1.742, 1.309, 19.62], [1.719, 3.936, 21.926], [3.381, 7.875, 19.818], [3.468, 3.615, 23.744], [3.468, 5.054, 22.214], [8.716, 7.72, 23.315], [5.218, 2.47, 23.317], [3.469, 1.173, 23.688], [8.715, 1.579, 19.684], [1.713, 1.215, 21.738], [7.897, 8.294, 19.079], [5.131, 0.249, 18.162], [6.967, 10.308, 22.22], [0.091, 3.979, 18.438], [10.408, 0.07, 19.985], [0.137, 4.014, 16.442], [8.717, 2.47, 23.322], [7.538, 0.896, 15.48], [1.775, 2.716, 18.003], [6.971, 1.175, 23.696], [1.651, 5.384, 18.105], [5.298, 3.003, 18.033], [1.754, 6.72, 19.63], [3.239, 4.461, 16.269], [5.287, 5.547, 17.898], [2.76, 0.345, 12.192], [9.621, 5.789, 14.908], [2.487, 3.113, 13.564], [8.895, 6.791, 16.26], [9.632, 8.298, 16.668], [5.069, 7.33, 16.214], [9.703, 2.577, 14.658], [1.662, 6.212, 14.85], [1.425, 2.286, 15.69], [0.191, 7.866, 19.22], [0.428, 4.557, 12.997], [9.134, 4.015, 15.431], [2.214, 5.906, 16.452], [5.413, 8.167, 18.311], [9.249, 0.999, 15.232], [7.661, 4.899, 13.36], [5.266, 5.688, 14.532], [4.5, 3.535, 14.468]]}, "structure_after_r2SCAN": {"cell_angstrom": [10.5, 10.5, 29.0], "elements": "O O O O O O Si Si O Si Si O Si Si O O O Si O O O O O Si O Si O O O O O O Si O O Si Si Si O Si O O O O Si O O O Si O O Si Si Si O Si O O O Si O Si O O O Si O O O Si O O O Hf O Hf O O Hf O O O O O Hf Hf O O O O O O Hf O Hf O O O O Hf O O O O O O Hf Hf Hf Hf O O Hf O O O Hf Hf O O O Hf O O O Hf Hf Hf O Hf O O O Hf Hf O O Hf O O O O O Hf O O Dy O O Al O Dy O O Dy O O Al Al O Al O O Dy", "tags": "01001011010111000000111110000110010111011001010100001110001000111111111121122112221212221211211211112221111212112222212221212222212112111211211111111111111111111111", "positions_angstrom": [[6.141, 8.973, 7.549], [0.272, 0.766, 16.266], [9.391, 1.949, 9.309], [10.166, 5.298, 6.503], [0.75, 7.781, 10.188], [6.963, 2.756, 8.661], [8.349, 3.205, 9.438], [10.235, 0.528, 12.365], [1.742, 6.793, 5.731], [4.835, 8.674, 10.613], [8.683, 5.002, 7.109], [8.986, 0.552, 11.347], [7.111, 4.166, 11.981], [3.965, 0.412, 15.129], [5.403, 3.307, 6.703], [3.148, 7.397, 7.907], [1.824, 9.548, 8.232], [3.17, 6.574, 6.503], [3.683, 3.306, 8.681], [4.172, 9.455, 9.298], [6.436, 8.936, 10.864], [9.069, 3.203, 18.043], [8.935, 8.348, 11.572], [3.377, 3.264, 10.283], [4.671, 7.093, 10.372], [0.199, 6.823, 6.253], [8.494, 9.266, 6.825], [4.538, 7.1, 5.774], [6.724, 8.22, 5.253], [3.718, 1.85, 10.919], [7.496, 6.812, 15.368], [7.877, 6.436, 6.887], [0.592, 8.653, 8.819], [1.845, 3.636, 10.79], [10.077, 9.801, 9.302], [9.035, 0.437, 9.733], [10.554, 8.262, 11.578], [7.412, 8.62, 12.113], [7.638, 0.006, 9.063], [6.976, 6.134, 13.964], [4.032, 9.564, 16.034], [3.407, 5.007, 6.754], [8.854, 4.558, 8.682], [0.477, 7.283, 12.76], [5.357, 8.448, 6.192], [6.019, 3.274, 12.705], [4.016, 9.436, 6.534], [5.335, 0.454, 14.234], [8.147, 7.855, 6.043], [7.968, 3.675, 6.423], [6.979, 1.038, 6.716], [7.304, 10.127, 7.536], [1.414, 3.366, 12.325], [5.204, 5.606, 10.193], [7.373, 9.781, 13.23], [4.506, 4.257, 7.67], [0.11, 7.644, 7.655], [5.345, 5.358, 8.583], [6.843, 7.332, 12.896], [3.329, 9.028, 7.982], [9.567, 7.525, 5.275], [6.842, 2.643, 7.051], [8.182, 3.393, 11.034], [9.885, 0.029, 13.804], [4.016, 9.117, 11.902], [6.808, 10.357, 14.618], [4.175, 4.562, 10.863], [2.645, 0.42, 14.2], [6.591, 5.343, 10.966], [0.614, 6.022, 13.736], [0.725, 9.784, 11.804], [0.739, 1.826, 12.221], [10.79, 3.745, 23.465], [3.879, 9.448, 18.103], [9.125, 5.894, 17.595], [10.788, 10.435, 21.94], [5.539, 9.317, 21.652], [7.316, 5.698, 19.676], [5.445, 6.726, 19.331], [5.538, 6.595, 21.453], [5.539, 4.065, 21.643], [7.286, 3.746, 23.462], [3.753, 2.68, 19.558], [9.038, 9.32, 21.647], [5.56, 1.689, 19.386], [7.288, 5.184, 21.933], [10.791, 6.551, 23.405], [10.786, 1.302, 23.416], [7.252, 2.824, 19.593], [2.037, 9.315, 21.648], [10.812, 5.476, 19.82], [3.852, 5.401, 19.688], [2.038, 7.843, 23.037], [3.794, 0.18, 19.83], [3.841, 4.042, 18.004], [9.039, 4.07, 21.651], [6.678, 9.228, 15.814], [3.882, 1.905, 15.79], [0.377, 2.651, 19.672], [7.18, 9.785, 17.807], [5.546, 1.344, 21.456], [9.038, 6.597, 21.45], [3.785, 8.991, 23.467], [7.208, 0.251, 19.788], [3.242, 7.371, 17.098], [2.08, 10.356, 17.94], [7.289, 4.239, 17.871], [2.038, 2.596, 23.041], [9.201, 6.879, 19.352], [5.538, 7.844, 23.04], [7.787, 4.134, 15.977], [8.87, 0.375, 17.844], [10.79, 5.182, 21.934], [3.789, 6.548, 23.409], [2.043, 6.592, 21.451], [10.787, 8.992, 23.464], [3.788, 10.429, 21.939], [10.598, 9.775, 17.682], [7.288, 6.552, 23.408], [7.289, 8.993, 23.465], [9.039, 1.35, 21.456], [2.04, 1.426, 19.348], [2.04, 4.063, 21.647], [3.706, 7.997, 19.608], [3.79, 3.742, 23.464], [3.789, 5.181, 21.934], [9.038, 7.847, 23.035], [5.54, 2.598, 23.038], [3.791, 1.3, 23.408], [8.997, 1.678, 19.411], [2.034, 1.343, 21.458], [8.169, 8.387, 18.83], [5.443, 0.343, 17.88], [7.289, 10.435, 21.94], [0.366, 4.069, 18.198], [10.714, 0.165, 19.723], [0.391, 4.1, 16.198], [9.039, 2.597, 23.042], [7.736, 0.944, 15.341], [2.049, 2.819, 17.759], [7.293, 1.303, 23.416], [1.918, 5.446, 17.867], [5.583, 3.101, 17.773], [2.09, 6.834, 19.332], [3.502, 4.577, 16.047], [5.573, 5.652, 17.645], [2.836, 0.307, 12.055], [9.812, 5.882, 14.753], [2.583, 3.188, 13.451], [9.107, 6.897, 16.071], [9.819, 8.416, 16.466], [5.273, 7.423, 15.98], [9.882, 2.622, 14.467], [1.87, 6.299, 14.677], [1.643, 2.343, 15.499], [0.503, 7.965, 18.945], [0.553, 4.646, 12.86], [9.369, 4.09, 15.214], [2.458, 5.991, 16.25], [5.706, 8.271, 18.052], [9.449, 1.067, 15.104], [7.867, 4.974, 13.232], [5.464, 5.715, 14.401], [4.637, 3.581, 14.296]]}, "notes_on_the_results": {"known_limit": "Where our DFT code holds a lanthanide's 4f shell in the core, it uses pslibrary's PAW files with an added f projector. That projector was set by agreement with VASP, so a repeat in VASP isn't wholly independent. "}, "run_times": ["melt and quench of 2 cells with the learned potential PET-MAD, 64 runs (164 atoms): 2,225 to 6,183 s each on 4 vCPUs (AMD EPYC, Intel Xeon).", "r²SCAN relaxation in our DFT code, 128 runs (164 atoms): 113 to 864 s each on 16 vCPUs (AMD EPYC, Intel Xeon).", "HSE06 single point in our DFT code, 4 runs (164 atoms): 510 to 821 s each on 16 vCPUs (AMD EPYC, Intel Xeon)."]}